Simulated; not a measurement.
{"material": "amorphous SiO₂/largely crystalline HfO₂ with an oxide layer of 75% Ga and 25% Mo", "family": "dipole layers between amorphous silica and largely crystalline hafnia", "design": {"dopant": "Mo", "codopant": "Ga", "share": 75}, "added_cations_1e14_per_cm2": {"Ga": 5.44, "Mo": 1.81}, "method": "Learned potentials made this structure. NEP89 quenched the two films, and PET-MAD relaxed them, and then, with every mass set to 25 u, melted the middle of the stack at 5000 K, held it at 3200 K for 4.5 ps, cooled it to 1400 K in 9 ps and then to 100 K, and relaxed it. r²SCAN at 500 eV (PAW, Γ point, dipole correction) then relaxed it for up to 12 steps, towards 0.12 eV/Å. Atoms tagged 0 stayed where the potentials put them, and those tagged 2 moved as one body. The undoped stacks' and crystalline oxides' values were calculated beforehand in the DFT code, with the same PAW files. A threshold shift is the vacuum step of a blank, which is the same stack with a layer of HfO₂, less this stack's.", "check_against_measurements": "This method missed its check: for six elements, differences between mean shifts were 0.32 V off, where 0.25 was allowed and predicting no change gives 0.44. That supports a large change's direction, and not its size. The other quantities are unchecked. No measured shift was compared for Ga. No measured shift was compared for Mo.", "limits": "There is no silicon channel, gate metal or fixed charge, and the layer was put at the interface by hand. The potentials have no explicit long-range electrostatics. PET-MAD's energies favour large dipoles more than r²SCAN's do, so it probably exaggerates differences between layers. The slab's free faces can set its gap. The melt's height is fixed by an assumed volume for each oxide, which the added thickness mostly repeats.", "note": "This is one small glass. Its step scatters from glass to glass by 0.6 to 1.2 V, depending on the layer, so only the mean of many is a prediction. A state's shares are as the DFT code divides it among the atoms, and another division would give other shares.", "zero_of_the_shifts": "The blank only adds HfO₂ to HfO₂, which should shift nothing, yet its vacuum step lies 0.26 ± 0.05 V from that of the stack with no layer, for an unknown cause. So the zero of these shifts is unsure by about that much, and those from the blank were mostly more negative than the measured ones.", "threshold_shift_of_all_cells_V": {"mean": 0.204, "standard_error": 0.068, "cells": 126, "mean_from_the_stack_with_no_layer": 0.467}, "r2SCAN": {"vacuum_step_hafnia_less_silica_eV": -1.545, "slab_gap_eV": 2.405, "highest_filled_state_shares": {"O": 0.95, "Si": 0.0, "Hf": 0.03, "Ga": 0.02, "Mo": 0.0}, "lowest_empty_state_shares": {"O": 0.38, "Si": 0.01, "Hf": 0.03, "Ga": 0.01, "Mo": 0.57}, "threshold_shift_V": -0.296, "largest_force_left_eV_per_angstrom": 0.114, "dopants": {"Ga": {"effective_coordination_number": 4.12, "oxygen_bond_angstrom": 1.87, "share_of_its_oxygens_on_Si": 0.18, "share_of_its_oxygens_on_Hf": 0.82}, "Mo": {"effective_coordination_number": 3.9, "oxygen_bond_angstrom": 1.773, "share_of_its_oxygens_on_Si": 0.25, "share_of_its_oxygens_on_Hf": 0.5}}, "Si_O_Si_bridges": 44, "oxygens_on_one_Si": 8, "O_O_bonds": 0}, "structure_from_the_learned_potentials": {"cell_angstrom": [10.5, 10.5, 29.0], "elements": "O Si O Si O O Si Si O Si O Si O O O O Si O O O O Si Si O O O Si O O O O O Si O O O O Si O O O O Si O O Si Si Si O O O Si O O Si O O O O O O Si Si O O O O O Si Si Si Si O Hf O O Hf O O O Hf Hf O O O Hf O Hf O Hf O O Hf O O O O Hf O O O O O Hf Hf O O Hf Hf O O Hf Hf O Hf O O Hf O O O O O O O O Hf O Hf O Hf O O O O O O Hf O O O Hf Hf Hf Ga O O Mo O O O O Ga Mo Ga Ga O O Ga O Ga O O O O O O", "tags": "00111000011111000101011110011001010101110110101111110011011000000000001111222222211212111121222212111111212122222222212111122221112212121111211111111111111111111111111", "positions_angstrom": [[10.264, 2.8, 5.373], [2.263, 7.018, 6.917], [2.43, 4.564, 12.952], [6.052, 6.775, 13.452], [3.675, 7.436, 10.98], [3.798, 2.827, 8.162], [10.419, 5.594, 7.412], [8.931, 3.667, 5.881], [3.517, 6.931, 5.914], [3.958, 7.581, 12.566], [4.68, 1.265, 10.117], [3.55, 2.347, 9.714], [7.694, 3.985, 11.142], [6.589, 10.102, 10.8], [2.628, 7.058, 8.497], [5.298, 7.05, 7.738], [6.586, 6.3, 8.33], [8.284, 9.49, 12.843], [7.691, 7.498, 8.395], [8.833, 6.422, 10.49], [1.378, 5.684, 6.734], [9.185, 9.361, 14.201], [7.28, 0.063, 12.194], [9.358, 2.434, 9.881], [0.292, 0.307, 10.946], [4.754, 1.205, 6.22], [3.985, 2.627, 6.558], [6.998, 1.848, 9.508], [0.234, 9.57, 13.979], [5.816, 10.239, 8.191], [1.142, 0.468, 6.003], [1.702, 1.326, 12.945], [9.658, 3.0, 8.443], [6.174, 0.527, 13.341], [2.437, 2.69, 6.009], [0.912, 3.186, 11.328], [10.167, 6.987, 8.189], [7.528, 5.591, 11.01], [3.441, 3.683, 10.63], [5.467, 8.218, 12.883], [7.506, 3.908, 5.095], [1.328, 8.34, 10.444], [6.015, 0.557, 9.593], [3.308, 9.922, 7.313], [8.019, 1.502, 11.94], [5.055, 7.336, 6.15], [0.448, 9.585, 9.881], [9.052, 7.483, 9.26], [6.386, 5.793, 9.863], [8.942, 7.776, 14.728], [9.434, 8.971, 9.732], [2.108, 4.307, 11.404], [1.452, 8.335, 6.409], [1.031, 9.946, 8.409], [2.332, 7.117, 10.102], [2.278, 1.448, 10.126], [5.306, 8.948, 5.927], [1.735, 5.693, 10.618], [7.189, 6.146, 12.499], [5.923, 6.235, 5.285], [10.247, 4.506, 8.595], [1.723, 9.815, 6.988], [6.281, 4.722, 5.856], [6.855, 5.044, 7.346], [4.933, 3.802, 5.928], [8.547, 2.899, 7.264], [9.44, 5.187, 6.191], [0.447, 2.175, 7.858], [0.943, 2.064, 6.288], [4.836, 10.209, 6.885], [1.261, 1.564, 11.407], [7.962, 2.475, 10.654], [2.736, 3.032, 15.355], [0.592, 8.911, 18.149], [0.649, 6.258, 23.842], [0.643, 8.699, 23.903], [9.398, 2.311, 23.48], [2.394, 6.307, 21.883], [4.144, 6.256, 23.84], [2.395, 1.059, 21.899], [2.394, 7.553, 23.472], [3.67, 4.533, 14.511], [8.56, 10.326, 15.334], [9.395, 9.032, 22.09], [7.616, 2.338, 15.297], [5.897, 2.311, 23.481], [0.747, 5.107, 16.466], [5.928, 1.18, 19.755], [6.327, 5.461, 18.073], [0.449, 3.546, 17.593], [5.892, 6.311, 21.882], [7.725, 2.332, 19.99], [0.648, 4.894, 22.365], [2.395, 3.777, 22.083], [7.646, 8.699, 23.905], [0.646, 3.456, 23.899], [7.564, 10.288, 20.08], [9.395, 7.555, 23.473], [4.556, 4.56, 16.493], [3.309, 6.352, 15.343], [9.666, 10.341, 17.944], [7.67, 5.02, 20.247], [2.354, 9.854, 18.296], [9.465, 6.29, 19.693], [4.145, 10.146, 22.381], [0.557, 10.24, 20.184], [9.398, 6.307, 21.886], [2.345, 5.823, 19.654], [7.647, 10.147, 22.383], [5.897, 3.782, 22.086], [7.647, 1.014, 23.858], [2.396, 2.309, 23.481], [0.645, 10.146, 22.382], [9.399, 3.777, 22.081], [7.649, 4.893, 22.362], [0.649, 1.012, 23.858], [4.144, 8.698, 23.901], [9.374, 1.097, 19.624], [4.147, 1.012, 23.856], [4.143, 0.29, 20.312], [4.205, 5.281, 20.243], [5.095, 1.276, 15.878], [6.287, 6.655, 15.04], [5.897, 9.036, 22.093], [7.649, 3.456, 23.896], [5.896, 1.063, 21.899], [5.895, 7.554, 23.472], [9.422, 4.681, 18.436], [4.907, 6.74, 16.823], [9.452, 7.352, 17.599], [4.145, 4.893, 22.364], [2.394, 9.032, 22.09], [6.93, 7.952, 17.059], [9.396, 1.058, 21.9], [0.74, 7.397, 19.435], [7.644, 6.259, 23.836], [5.601, 2.896, 18.675], [2.263, 0.89, 19.686], [0.586, 5.063, 20.319], [8.868, 2.298, 17.774], [4.145, 3.454, 23.897], [7.53, 3.791, 18.562], [3.954, 10.37, 16.991], [6.002, 6.326, 19.832], [1.734, 1.665, 14.745], [0.319, 2.029, 16.032], [0.616, 2.146, 19.269], [8.269, 7.013, 16.25], [5.355, 3.335, 13.926], [4.359, 8.612, 16.356], [3.311, 1.665, 18.078], [5.202, 7.841, 18.909], [6.786, 8.928, 18.796], [6.114, 1.881, 14.592], [1.837, 9.059, 14.669], [3.952, 3.39, 17.747], [2.543, 0.098, 15.435], [7.771, 7.553, 19.72], [9.273, 1.07, 16.418], [8.243, 5.322, 16.161], [1.887, 6.471, 16.465], [2.755, 8.227, 13.361], [4.583, 6.058, 13.089], [1.211, 8.207, 16.294], [2.315, 4.109, 18.48], [5.819, 10.445, 18.147], [3.032, 6.659, 17.953]]}, "structure_after_r2SCAN": {"cell_angstrom": [10.5, 10.5, 29.0], "elements": "O Si O Si O O Si Si O Si O Si O O O O Si O O O O Si Si O O O Si O O O O O Si O O O O Si O O O O Si O O Si Si Si O O O Si O O Si O O O O O O Si Si O O O O O Si Si Si Si O Hf O O Hf O O O Hf Hf O O O Hf O Hf O Hf O O Hf O O O O Hf O O O O O Hf Hf O O Hf Hf O O Hf Hf O Hf O O Hf O O O O O O O O Hf O Hf O Hf O O O O O O Hf O O O Hf Hf Hf Ga O O Mo O O O O Ga Mo Ga Ga O O Ga O Ga O O O O O O", "tags": "00111000011111000101011110011001010101110110101111110011011000000000001111222222211212111121222212111111212122222222212111122221112212121111211111111111111111111111111", "positions_angstrom": [[10.264, 2.8, 5.373], [2.263, 7.018, 6.917], [2.316, 4.486, 12.916], [6.052, 6.652, 13.31], [3.716, 7.388, 10.854], [3.798, 2.827, 8.162], [10.419, 5.594, 7.412], [8.931, 3.667, 5.881], [3.517, 6.931, 5.914], [3.979, 7.469, 12.437], [4.666, 1.264, 10.142], [3.542, 2.338, 9.694], [7.746, 3.94, 11.118], [6.587, 10.042, 10.69], [2.628, 7.058, 8.497], [5.298, 7.05, 7.738], [6.586, 6.3, 8.33], [8.329, 9.347, 12.599], [7.691, 7.498, 8.395], [8.877, 6.375, 10.442], [1.378, 5.684, 6.734], [9.203, 9.222, 13.969], [7.304, -0.044, 12.069], [9.346, 2.36, 9.844], [0.278, 0.296, 10.911], [4.754, 1.205, 6.22], [3.985, 2.627, 6.558], [6.958, 1.864, 9.488], [0.249, 9.502, 13.798], [5.816, 10.239, 8.191], [1.142, 0.468, 6.003], [1.811, 1.324, 12.803], [9.658, 3.0, 8.443], [6.189, 0.329, 13.226], [2.437, 2.69, 6.009], [0.86, 3.152, 11.23], [10.167, 6.987, 8.189], [7.583, 5.538, 10.953], [3.393, 3.666, 10.617], [5.467, 8.107, 12.804], [7.506, 3.908, 5.095], [1.328, 8.333, 10.442], [5.988, 0.566, 9.57], [3.308, 9.922, 7.313], [7.999, 1.43, 11.894], [5.055, 7.336, 6.15], [0.441, 9.566, 9.864], [9.052, 7.477, 9.247], [6.409, 5.756, 9.849], [8.994, 7.641, 14.478], [9.43, 8.959, 9.727], [2.04, 4.279, 11.353], [1.452, 8.335, 6.409], [1.031, 9.946, 8.409], [2.314, 7.103, 10.08], [2.257, 1.431, 10.021], [5.306, 8.948, 5.927], [1.7, 5.693, 10.613], [7.257, 6.094, 12.43], [5.923, 6.235, 5.285], [10.247, 4.506, 8.595], [1.723, 9.815, 6.988], [6.281, 4.722, 5.856], [6.855, 5.044, 7.346], [4.933, 3.802, 5.928], [8.547, 2.899, 7.264], [9.44, 5.187, 6.191], [0.447, 2.175, 7.858], [0.943, 2.064, 6.288], [4.836, 10.209, 6.885], [1.261, 1.547, 11.306], [7.96, 2.43, 10.624], [2.841, 2.862, 15.298], [0.61, 8.665, 17.926], [0.655, 5.945, 23.514], [0.65, 8.386, 23.575], [9.404, 1.998, 23.152], [2.4, 5.994, 21.555], [4.15, 5.943, 23.512], [2.401, 0.746, 21.571], [2.4, 7.24, 23.144], [3.713, 4.372, 14.307], [8.515, 10.2, 15.052], [9.401, 8.719, 21.762], [7.613, 2.251, 15.08], [5.903, 1.998, 23.153], [0.763, 4.902, 16.213], [5.919, 0.935, 19.43], [6.389, 5.234, 17.758], [0.458, 3.344, 17.338], [5.898, 5.998, 21.554], [7.715, 2.055, 19.679], [0.654, 4.581, 22.037], [2.401, 3.464, 21.755], [7.652, 8.386, 23.577], [0.652, 3.143, 23.571], [7.573, 10.009, 19.768], [9.401, 7.242, 23.145], [4.62, 4.404, 16.228], [3.338, 6.182, 15.107], [9.691, 10.096, 17.634], [7.664, 4.726, 19.938], [2.381, 9.596, 18.004], [9.476, 6.022, 19.383], [4.152, 9.833, 22.053], [0.56, 9.947, 19.858], [9.404, 5.994, 21.558], [2.363, 5.542, 19.341], [7.653, 9.834, 22.055], [5.903, 3.469, 21.758], [7.653, 0.701, 23.53], [2.402, 1.996, 23.153], [0.652, 9.833, 22.054], [9.405, 3.464, 21.753], [7.655, 4.58, 22.034], [0.655, 0.699, 23.53], [4.15, 8.385, 23.573], [9.378, 0.843, 19.318], [4.153, 0.699, 23.528], [4.155, -0.003, 19.994], [4.224, 4.998, 19.924], [5.099, 1.16, 15.691], [6.288, 6.467, 14.878], [5.903, 8.723, 21.765], [7.655, 3.143, 23.568], [5.902, 0.75, 21.571], [5.901, 7.241, 23.144], [9.391, 4.447, 18.109], [4.929, 6.564, 16.596], [9.489, 7.121, 17.331], [4.151, 4.58, 22.036], [2.401, 8.719, 21.762], [6.994, 7.786, 16.802], [9.402, 0.745, 21.572], [0.744, 7.126, 19.183], [7.65, 5.946, 23.508], [5.605, 2.63, 18.305], [2.274, 0.623, 19.379], [0.595, 4.755, 19.975], [8.884, 2.053, 17.497], [4.151, 3.142, 23.569], [7.518, 3.519, 18.242], [3.991, 10.139, 16.733], [6.021, 6.043, 19.523], [1.81, 1.535, 14.603], [0.356, 1.84, 15.796], [0.621, 1.883, 18.987], [8.31, 6.824, 15.971], [5.335, 3.149, 13.653], [4.393, 8.412, 16.054], [3.322, 1.415, 17.827], [5.227, 7.578, 18.615], [6.825, 8.673, 18.517], [6.123, 1.743, 14.397], [1.831, 8.918, 14.476], [3.918, 3.107, 17.31], [2.594, -0.063, 15.205], [7.787, 7.273, 19.445], [9.318, 0.856, 16.153], [8.304, 5.146, 15.81], [1.886, 6.278, 16.186], [2.734, 8.069, 13.189], [4.609, 5.92, 12.884], [1.21, 8.016, 16.04], [2.341, 3.852, 18.159], [5.85, 10.194, 17.85], [3.014, 6.461, 17.691]]}, "run_times": ["melt and quench of 2 cells with the learned potential PET-MAD, 64 runs (167 atoms): 2,276 to 6,122 s each on 4 vCPUs (AMD EPYC, Intel Xeon).", "r²SCAN relaxation, 128 runs (167 atoms): 87 to 890 s each on 16 vCPUs (AMD EPYC, Intel Xeon).", "HSE06 single point, 4 runs (167 atoms): 673 to 1,024 s each on 16 vCPUs (AMD EPYC, Intel Xeon)."]}